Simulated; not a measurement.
{"series": "A free film of a compound in the phase polar orthorhombic (Pca2₁) with (001) faces, 6 layers of cations thick, in a 1×2 cell, at its crystal's own lattice, with 2 × (OH⁻ added on the polarisation's positive face and H⁺ added on its negative one) in the cell, doped with 1 × (1 Ca for the host's cation and 1 O vacancy) in the cell", "what_changes": "the compound", "about": "These values are gathered from the members' own records, and the series may have further members that aren't given here. A pair of members is compared in the methods that have both. The methods disagree on it if two put it in opposite orders, each by more than any stated margin, and it's otherwise too close to tell if one is within that margin. Signs are counted likewise. A percentage is null where the mean size is within the margin. Agreement between methods doesn't show that they're right.", "quantities": [{"quantity": "the segregation energy from the middle to the top layer, in eV for each atom of the first-named dopant", "methods_and_checks": ["Single points, in VASP unless another code is named, on r²SCAN+rVV10 structures that the learned potential PET-MAD searched, at 0 K with static nuclei. One-shot HSE06 is HSE06's energy and levels on r²SCAN+rVV10's orbitals, without self-consistency. Each member is in the lowest form that was found to keep its phase and its dopants' depth, and their sites in those needn't be alike. r²SCAN+rVV10's segregation energies, against 4 estimated from annealed surfaces (Y in ZrO2 and Al2O3, Ca in MgO and Mg in Al2O3): 143% off on average (our mark is 50%), and 3 are too large in size; 4 of 4 have the right sign. This missed our marks. Their trends across dopants, and the solution energies, are unchecked. A search with twice the effort, from another seed, found a lower form, by over 0.05 eV a cell, in 3 of 35 of the dopants' depths that keep their phase. The largest gain was 1.05 eV a cell, or 70% of their mean solution energy."], "members": [{"member": "HfO2", "note": "Its record lists doubts. With the dopants in the middle, the bonds of a face's layer change by 0.42 Å, though the film passes our mark, so the values that count from it include that rearrangement. Its top is the polarisation's negative face.", "r²SCAN+rVV10": -1.006, "r²SCAN": -0.876, "PBEsol": -0.849, "LDA": -0.979, "one-shot HSE06": -0.806}, {"member": "ZrO2", "note": "Its record lists doubts. With the dopants in the middle, the bonds of a face's layer change by 0.47 Å, though the film passes our mark, so the values that count from it include that rearrangement. Its top is the polarisation's negative face.", "r²SCAN+rVV10": -0.832, "r²SCAN": -0.701, "PBEsol": -0.707, "LDA": -0.872, "one-shot HSE06": -0.668}, {"member": "Hf0.5Zr0.5O2", "note": "Its record lists doubts. With the dopants in the middle, the bonds of a face's layer change by 0.43 Å, though the film passes our mark, so the values that count from it include that rearrangement. Its top is the polarisation's negative face.", "r²SCAN+rVV10": -0.995, "r²SCAN": -0.857, "PBEsol": -0.859, "LDA": -1.026, "one-shot HSE06": -0.804}], "agreement": {"margin": 0.03, "all methods": {"on_each_member's_sign": {"agree": 3, "disagree": 0}, "on_each_pair's_order": {"agree": 2, "disagree": 0, "too_close_to_tell": 1}}, "r²SCAN against r²SCAN+rVV10": {"on_each_member's_sign": {"agree": 3, "disagree": 0}, "on_each_pair's_order": {"agree": 2, "disagree": 0, "too_close_to_tell": 1}, "mean_difference": 0.133, "mean_absolute_difference_as_percent_of_the_mean_size": 14.1, "mean_absolute_difference_in_changes_between_members_as_percent_of_their_mean_size": 4.6}, "PBEsol against r²SCAN+rVV10": {"on_each_member's_sign": {"agree": 3, "disagree": 0}, "on_each_pair's_order": {"agree": 2, "disagree": 0, "too_close_to_tell": 1}, "mean_difference": 0.139, "mean_absolute_difference_as_percent_of_the_mean_size": 14.8, "mean_absolute_difference_in_changes_between_members_as_percent_of_their_mean_size": 18.4}, "LDA against r²SCAN+rVV10": {"on_each_member's_sign": {"agree": 3, "disagree": 0}, "on_each_pair's_order": {"agree": 2, "disagree": 0, "too_close_to_tell": 1}, "mean_difference": -0.0147, "mean_absolute_difference_as_percent_of_the_mean_size": 3.5, "mean_absolute_difference_in_changes_between_members_as_percent_of_their_mean_size": 38.5}, "one-shot HSE06 against r²SCAN+rVV10": {"on_each_member's_sign": {"agree": 3, "disagree": 0}, "on_each_pair's_order": {"agree": 2, "disagree": 0, "too_close_to_tell": 1}, "mean_difference": 0.185, "mean_absolute_difference_as_percent_of_the_mean_size": 19.6, "mean_absolute_difference_in_changes_between_members_as_percent_of_their_mean_size": 20.7}}}, {"quantity": "the segregation energy from the middle to the bottom layer, in eV for each atom of the first-named dopant", "methods_and_checks": ["Single points, in VASP unless another code is named, on r²SCAN+rVV10 structures that the learned potential PET-MAD searched, at 0 K with static nuclei. One-shot HSE06 is HSE06's energy and levels on r²SCAN+rVV10's orbitals, without self-consistency. Each member is in the lowest form that was found to keep its phase and its dopants' depth, and their sites in those needn't be alike. r²SCAN+rVV10's segregation energies, against 4 estimated from annealed surfaces (Y in ZrO2 and Al2O3, Ca in MgO and Mg in Al2O3): 143% off on average (our mark is 50%), and 3 are too large in size; 4 of 4 have the right sign. This missed our marks. Their trends across dopants, and the solution energies, are unchecked. A search with twice the effort, from another seed, found a lower form, by over 0.05 eV a cell, in 3 of 35 of the dopants' depths that keep their phase. The largest gain was 1.05 eV a cell, or 70% of their mean solution energy."], "members": [{"member": "HfO2", "note": "Its record lists doubts. With the dopants in the middle, the bonds of a face's layer change by 0.42 Å, though the film passes our mark, so the values that count from it include that rearrangement. Its top is the polarisation's negative face.", "r²SCAN+rVV10": -0.513, "r²SCAN": -0.429, "PBEsol": -0.403, "LDA": -0.413, "one-shot HSE06": -0.351}, {"member": "ZrO2", "note": "Its record lists doubts. With the dopants in the middle, the bonds of a face's layer change by 0.47 Å, though the film passes our mark, so the values that count from it include that rearrangement. Its top is the polarisation's negative face.", "r²SCAN+rVV10": -0.482, "r²SCAN": -0.4, "PBEsol": -0.379, "LDA": -0.427, "one-shot HSE06": -0.345}, {"member": "Hf0.5Zr0.5O2", "note": "Its record lists doubts. With the dopants in the middle, the bonds of a face's layer change by 0.43 Å, though the film passes our mark, so the values that count from it include that rearrangement. Its top is the polarisation's negative face.", "r²SCAN+rVV10": -0.561, "r²SCAN": -0.478, "PBEsol": -0.455, "LDA": -0.496, "one-shot HSE06": -0.409}], "agreement": {"margin": 0.03, "all methods": {"on_each_member's_sign": {"agree": 3, "disagree": 0}, "on_each_pair's_order": {"agree": 2, "disagree": 0, "too_close_to_tell": 1}}, "r²SCAN against r²SCAN+rVV10": {"on_each_member's_sign": {"agree": 3, "disagree": 0}, "on_each_pair's_order": {"agree": 2, "disagree": 0, "too_close_to_tell": 1}, "mean_difference": 0.083, "mean_absolute_difference_as_percent_of_the_mean_size": 16.0, "mean_absolute_difference_in_changes_between_members_as_percent_of_their_mean_size": 2.5}, "PBEsol against r²SCAN+rVV10": {"on_each_member's_sign": {"agree": 3, "disagree": 0}, "on_each_pair's_order": {"agree": 2, "disagree": 0, "too_close_to_tell": 1}, "mean_difference": 0.106, "mean_absolute_difference_as_percent_of_the_mean_size": 20.5, "mean_absolute_difference_in_changes_between_members_as_percent_of_their_mean_size": 8.9}, "LDA against r²SCAN+rVV10": {"on_each_member's_sign": {"agree": 3, "disagree": 0}, "on_each_pair's_order": {"agree": 2, "disagree": 0, "too_close_to_tell": 1}, "mean_difference": 0.0733, "mean_absolute_difference_as_percent_of_the_mean_size": 14.1, "mean_absolute_difference_in_changes_between_members_as_percent_of_their_mean_size": 57.0}, "one-shot HSE06 against r²SCAN+rVV10": {"on_each_member's_sign": {"agree": 3, "disagree": 0}, "on_each_pair's_order": {"agree": 2, "disagree": 0, "too_close_to_tell": 1}, "mean_difference": 0.15, "mean_absolute_difference_as_percent_of_the_mean_size": 29.0, "mean_absolute_difference_in_changes_between_members_as_percent_of_their_mean_size": 31.6}}}, {"quantity": "the solution energy in the middle, against the dopants' and the host's own compounds, in eV for each atom of the first-named dopant", "methods_and_checks": ["Single points, in VASP unless another code is named, on r²SCAN+rVV10 structures that the learned potential PET-MAD searched, at 0 K with static nuclei. One-shot HSE06 is HSE06's energy and levels on r²SCAN+rVV10's orbitals, without self-consistency. Each member is in the lowest form that was found to keep its phase and its dopants' depth, and their sites in those needn't be alike. r²SCAN+rVV10's segregation energies, against 4 estimated from annealed surfaces (Y in ZrO2 and Al2O3, Ca in MgO and Mg in Al2O3): 143% off on average (our mark is 50%), and 3 are too large in size; 4 of 4 have the right sign. This missed our marks. Their trends across dopants, and the solution energies, are unchecked. A search with twice the effort, from another seed, found a lower form, by over 0.05 eV a cell, in 3 of 35 of the dopants' depths that keep their phase. The largest gain was 1.05 eV a cell, or 70% of their mean solution energy."], "members": [{"member": "HfO2", "note": "Its record lists doubts. With the dopants in the middle, the bonds of a face's layer change by 0.42 Å, though the film passes our mark, so the values that count from it include that rearrangement. Its top is the polarisation's negative face.", "r²SCAN+rVV10": -0.03, "r²SCAN": -0.171, "PBEsol": -0.201, "LDA": -0.121, "one-shot HSE06": -0.299}, {"member": "ZrO2", "note": "Its record lists doubts. With the dopants in the middle, the bonds of a face's layer change by 0.47 Å, though the film passes our mark, so the values that count from it include that rearrangement. Its top is the polarisation's negative face.", "r²SCAN+rVV10": 0.026, "r²SCAN": -0.122, "PBEsol": -0.173, "LDA": -0.036, "one-shot HSE06": -0.259}, {"member": "Hf0.5Zr0.5O2", "note": "Its record lists doubts. With the dopants in the middle, the bonds of a face's layer change by 0.43 Å, though the film passes our mark, so the values that count from it include that rearrangement. Its top is the polarisation's negative face.", "r²SCAN+rVV10": 0.026, "r²SCAN": -0.115, "PBEsol": -0.161, "LDA": -0.042, "one-shot HSE06": -0.244}], "agreement": {"margin": 0.03, "all methods": {"on_each_member's_sign": {"agree": 0, "disagree": 0, "too_close_to_tell": 3}, "on_each_pair's_order": {"agree": 1, "disagree": 0, "too_close_to_tell": 2}}, "r²SCAN against r²SCAN+rVV10": {"on_each_member's_sign": {"agree": 0, "disagree": 0, "too_close_to_tell": 3}, "on_each_pair's_order": {"agree": 2, "disagree": 0, "too_close_to_tell": 1}, "mean_difference": -0.143, "mean_absolute_difference_as_percent_of_the_mean_size": null, "mean_absolute_difference_in_changes_between_members_as_percent_of_their_mean_size": 12.5}, "PBEsol against r²SCAN+rVV10": {"on_each_member's_sign": {"agree": 0, "disagree": 0, "too_close_to_tell": 3}, "on_each_pair's_order": {"agree": 1, "disagree": 0, "too_close_to_tell": 2}, "mean_difference": -0.186, "mean_absolute_difference_as_percent_of_the_mean_size": null, "mean_absolute_difference_in_changes_between_members_as_percent_of_their_mean_size": 50.0}, "LDA against r²SCAN+rVV10": {"on_each_member's_sign": {"agree": 0, "disagree": 0, "too_close_to_tell": 3}, "on_each_pair's_order": {"agree": 2, "disagree": 0, "too_close_to_tell": 1}, "mean_difference": -0.0737, "mean_absolute_difference_as_percent_of_the_mean_size": null, "mean_absolute_difference_in_changes_between_members_as_percent_of_their_mean_size": 51.8}, "one-shot HSE06 against r²SCAN+rVV10": {"on_each_member's_sign": {"agree": 0, "disagree": 0, "too_close_to_tell": 3}, "on_each_pair's_order": {"agree": 2, "disagree": 0, "too_close_to_tell": 1}, "mean_difference": -0.275, "mean_absolute_difference_as_percent_of_the_mean_size": null, "mean_absolute_difference_in_changes_between_members_as_percent_of_their_mean_size": 28.6}}}, {"quantity": "the solution energy in the top layer, against the dopants' and the host's own compounds, in eV for each atom of the first-named dopant", "methods_and_checks": ["Single points, in VASP unless another code is named, on r²SCAN+rVV10 structures that the learned potential PET-MAD searched, at 0 K with static nuclei. One-shot HSE06 is HSE06's energy and levels on r²SCAN+rVV10's orbitals, without self-consistency. Each member is in the lowest form that was found to keep its phase and its dopants' depth, and their sites in those needn't be alike. r²SCAN+rVV10's segregation energies, against 4 estimated from annealed surfaces (Y in ZrO2 and Al2O3, Ca in MgO and Mg in Al2O3): 143% off on average (our mark is 50%), and 3 are too large in size; 4 of 4 have the right sign. This missed our marks. Their trends across dopants, and the solution energies, are unchecked. A search with twice the effort, from another seed, found a lower form, by over 0.05 eV a cell, in 3 of 35 of the dopants' depths that keep their phase. The largest gain was 1.05 eV a cell, or 70% of their mean solution energy."], "members": [{"member": "HfO2", "note": "Its record lists doubts. With the dopants in the middle, the bonds of a face's layer change by 0.42 Å, though the film passes our mark, so the values that count from it include that rearrangement. Its top is the polarisation's negative face.", "r²SCAN+rVV10": -1.036, "r²SCAN": -1.048, "PBEsol": -1.051, "LDA": -1.099, "one-shot HSE06": -1.105}, {"member": "ZrO2", "note": "Its record lists doubts. With the dopants in the middle, the bonds of a face's layer change by 0.47 Å, though the film passes our mark, so the values that count from it include that rearrangement. Its top is the polarisation's negative face.", "r²SCAN+rVV10": -0.806, "r²SCAN": -0.823, "PBEsol": -0.88, "LDA": -0.908, "one-shot HSE06": -0.927}, {"member": "Hf0.5Zr0.5O2", "note": "Its record lists doubts. With the dopants in the middle, the bonds of a face's layer change by 0.43 Å, though the film passes our mark, so the values that count from it include that rearrangement. Its top is the polarisation's negative face.", "r²SCAN+rVV10": -0.969, "r²SCAN": -0.972, "PBEsol": -1.02, "LDA": -1.068, "one-shot HSE06": -1.048}], "agreement": {"margin": 0.03, "all methods": {"on_each_member's_sign": {"agree": 3, "disagree": 0}, "on_each_pair's_order": {"agree": 3, "disagree": 0}}, "r²SCAN against r²SCAN+rVV10": {"on_each_member's_sign": {"agree": 3, "disagree": 0}, "on_each_pair's_order": {"agree": 3, "disagree": 0}, "mean_difference": -0.0107, "mean_absolute_difference_as_percent_of_the_mean_size": 1.1, "mean_absolute_difference_in_changes_between_members_as_percent_of_their_mean_size": 6.1}, "PBEsol against r²SCAN+rVV10": {"on_each_member's_sign": {"agree": 3, "disagree": 0}, "on_each_pair's_order": {"agree": 3, "disagree": 0}, "mean_difference": -0.0467, "mean_absolute_difference_as_percent_of_the_mean_size": 5.0, "mean_absolute_difference_in_changes_between_members_as_percent_of_their_mean_size": 25.7}, "LDA against r²SCAN+rVV10": {"on_each_member's_sign": {"agree": 3, "disagree": 0}, "on_each_pair's_order": {"agree": 3, "disagree": 0}, "mean_difference": -0.088, "mean_absolute_difference_as_percent_of_the_mean_size": 9.4, "mean_absolute_difference_in_changes_between_members_as_percent_of_their_mean_size": 17.0}, "one-shot HSE06 against r²SCAN+rVV10": {"on_each_member's_sign": {"agree": 3, "disagree": 0}, "on_each_pair's_order": {"agree": 3, "disagree": 0}, "mean_difference": -0.0897, "mean_absolute_difference_as_percent_of_the_mean_size": 9.6, "mean_absolute_difference_in_changes_between_members_as_percent_of_their_mean_size": 22.6}}}, {"quantity": "the change in the top's vacuum level over the bottom's, with the dopants in the top layer, in eV", "methods_and_checks": ["Single points, in VASP unless another code is named, on r²SCAN+rVV10 structures that the learned potential PET-MAD searched, at 0 K with static nuclei. One-shot HSE06 is HSE06's energy and levels on r²SCAN+rVV10's orbitals, without self-consistency. Each member is in the lowest form that was found to keep its phase and its dopants' depth, and their sites in those needn't be alike. It hasn't been checked against measurements. A search with twice the effort, from another seed, found a lower form, by over 0.05 eV a cell, in 3 of 35 of the dopants' depths that keep their phase. The largest gain was 1.05 eV a cell, or 70% of their mean solution energy. With hydrogen on the faces, the levels depend on which of several nearly tied arrangements is lowest. In 33 of our first 94 watered films with several forms, those within 0.1 eV of each other differed by over 0.5 eV in the vacuum's step, and by up to 1.9 eV, or 30% of an ionisation energy. A doped film often has several nearly tied forms, and which is lowest can change the vacuum's step by 1 eV, or as much as its whole size."], "members": [{"member": "HfO2", "note": "Its record lists doubts. With the dopants in the middle, the bonds of a face's layer change by 0.42 Å, though the film passes our mark, so the values that count from it include that rearrangement. Its top is the polarisation's negative face.", "r²SCAN+rVV10": 0.95, "r²SCAN": 0.95, "PBEsol": 0.92, "LDA": 0.94}, {"member": "ZrO2", "note": "Its record lists doubts. With the dopants in the middle, the bonds of a face's layer change by 0.47 Å, though the film passes our mark, so the values that count from it include that rearrangement. Its top is the polarisation's negative face.", "r²SCAN+rVV10": 0.9, "r²SCAN": 0.9, "PBEsol": 0.86, "LDA": 0.89}, {"member": "Hf0.5Zr0.5O2", "note": "Its record lists doubts. With the dopants in the middle, the bonds of a face's layer change by 0.43 Å, though the film passes our mark, so the values that count from it include that rearrangement. Its top is the polarisation's negative face.", "r²SCAN+rVV10": 0.82, "r²SCAN": 0.82, "PBEsol": 0.79, "LDA": 0.81}], "agreement": {"margin": 0.05, "all methods": {"on_each_member's_sign": {"agree": 3, "disagree": 0}, "on_each_pair's_order": {"agree": 2, "disagree": 0, "too_close_to_tell": 1}}, "r²SCAN against r²SCAN+rVV10": {"on_each_member's_sign": {"agree": 3, "disagree": 0}, "on_each_pair's_order": {"agree": 2, "disagree": 0, "too_close_to_tell": 1}, "mean_difference": 0.0, "mean_absolute_difference_as_percent_of_the_mean_size": 0.0, "mean_absolute_difference_in_changes_between_members_as_percent_of_their_mean_size": 0.0}, "PBEsol against r²SCAN+rVV10": {"on_each_member's_sign": {"agree": 3, "disagree": 0}, "on_each_pair's_order": {"agree": 2, "disagree": 0, "too_close_to_tell": 1}, "mean_difference": -0.0333, "mean_absolute_difference_as_percent_of_the_mean_size": 3.7, "mean_absolute_difference_in_changes_between_members_as_percent_of_their_mean_size": 7.7}, "LDA against r²SCAN+rVV10": {"on_each_member's_sign": {"agree": 3, "disagree": 0}, "on_each_pair's_order": {"agree": 2, "disagree": 0, "too_close_to_tell": 1}, "mean_difference": -0.01, "mean_absolute_difference_as_percent_of_the_mean_size": 1.1, "mean_absolute_difference_in_changes_between_members_as_percent_of_their_mean_size": 0.0}}}]}